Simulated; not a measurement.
{"formula": "GdNi2O4", "space_group": "Fd-3m", "property": "plasma frequency and Fermi velocity", "method": {"name": "r²SCAN+U (U = 2.4 eV on Ni)", "program": "The DFT code and BoltzTraP2 26.3.1", "known_error": "In our tests on 28 metals, its plasma frequencies missed the measured ones by 13% in the median and were mostly too high, most of all in the magnets Fe and FeSn, at 1.7 and 2.6 times the measured."}, "notes": ["BoltzTraP2 interpolated the bands from 56 irreducible k-points. The sums over the Fermi surface are at 300 K, without spin–orbit coupling. The plasma frequency is Drude's, unscreened. All electrons are taken to have one mean free path λ, which isn't calculated. Correlations that make electrons heavier are left out.", "These figures depend on the U, and this method can leave a real Mott insulator metallic.", "These are the figures of the magnetic order that is given, and can change much with that order.", "The remaining notes are on the crystal's structure and ground state.", "r²SCAN+U can choose the wrong magnetic order, or give one to a crystal that really has none."], "caution": "The crystal's structure or ground state is in some doubt; see the notes after the results.", "values": {"plasma_frequency_eV": 1.53, "rms_fermi_velocity_1e5_m_per_s": 1.36, "resistivity_times_mean_free_path_1e-16_ohm_m2": 33.3, "spin_polarisation_of_current_percent": 100}, "structure": {"origin_choice": 2, "cell": {"a": 8.724}, "sites": [["Gd", "8a", 0.125, 0.125, 0.125], ["Ni", "16d", 0.5, 0.5, 0.5], ["O", "32e", 0.2673, 0.2673, 0.2673]], "relaxed_in": "r²SCAN+U (U = 2.4 eV on Ni)", "starting_structure": "a calculated one from the Open Quantum Materials Database"}, "ground_state": {"method": "r²SCAN+U", "program": "dft", "energy_above_hull_meV_per_atom": 192, "magnetic_order": "ferromagnetic"}, "notes_on_the_results": {"notes": ["The mean plasma frequency is 1.53 eV for the majority spin and 0.00 eV for the minority spin, which add in squares. In these sums the two spins have 0.58 and 0.00 states per eV and atom. With one relaxation time, the current's spin polarisation is 100%, in favour of the majority spin.", "The remaining notes are on the crystal's structure and ground state.", "Another structure of this formula, one built by analogy with a form of GdPd₂O₄, in space group P-1, lies 68 meV per atom below the crystal.", "The crystal comes out as a metal with its U, which suits insulators: a U favours moments, and an order of charges or orbitals that would open a gap can be missed."]}, "run_times": {"this_property": ["r²SCAN+U single point with band energies, 3 runs (14 atoms, 8×8×8 k-mesh, spin-polarised): from 9 s (bands at 56 k-points) to 25 s (bands at 320 k-points) on 16 vCPUs (AMD EPYC), summing to 45 s.", "BoltzTraP2, band interpolation and Boltzmann transport, 2 runs (14 atoms, 6 bands): 4 s (22 irreducible k-points) and 4 s (56 irreducible k-points) on 4 vCPUs (Intel Xeon).", "Together these used 13 vCPU-minutes."]}}